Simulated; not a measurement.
{"formula": "MgAl6O10", "space_group": "Cm", "property": "band gap under pressure", "method": {"name": "r²SCAN, from cells of slightly less and more volume with the shape and atoms relaxed, at 0 K", "program": "dft", "known_error": "In our tests of r²SCAN on nine mostly stiff crystals without moments, the gap's dE/d ln V was on average 1.0 eV from the measured one and its dE/dP 7 meV per GPa, though a soft crystal's error per GPa can be many times that."}, "notes": ["The remaining notes are on the crystal's structure and ground state.", "The gap in r²SCAN is typically 20 to 30% too narrow, by our tests."], "caution": "The crystal's structure or ground state is in some doubt; see the notes after the results.", "structure": {"cell": {"a": 9.771, "b": 5.671, "c": 23.144, "beta": 98.2}, "sites": [["Mg", "2a", 0.002, 0, -0.0005], ["Mg", "2a", 0.0589, 0, 0.1564], ["Mg", "2a", 0.2465, 0, 0.7381], ["Mg", "2a", 0.6519, 0, 0.9483], ["Al", "2a", 0.1119, 0, 0.3705], ["Al", "2a", 0.1279, 0, 0.8706], ["Al", "2a", 0.1983, 0, 0.5992], ["Al", "2a", 0.327, 0, 0.9741], ["Al", "2a", 0.3267, 0, 0.4762], ["Al", "2a", 0.3969, 0, 0.2016], ["Al", "2a", 0.4546, 0, 0.3493], ["Al", "2a", 0.5302, 0, 0.0753], ["Al", "2a", 0.5982, 0, 0.7932], ["Al", "2a", 0.7201, 0, 0.6651], ["Al", "2a", 0.7368, 0, 0.1772], ["Al", "2a", 0.792, 0, 0.3972], ["Al", "2a", 0.8458, 0, 0.5413], ["Al", "2a", 0.922, 0, 0.7653], ["Al", "4b", 0.0717, 0.2561, 0.4767], ["Al", "4b", 0.176, 0.2486, 0.2755], ["Al", "4b", 0.2774, 0.2524, 0.0753], ["Al", "4b", 0.3735, 0.2454, 0.8706], ["Al", "4b", 0.4713, 0.2489, 0.6652], ["O", "2a", 0.0511, 0, 0.7164], ["O", "2a", 0.0917, 0, 0.2377], ["O", "2a", 0.1705, 0, 0.5205], ["O", "2a", 0.1967, 0, 0.025], ["O", "2a", 0.2706, 0, 0.3276], ["O", "2a", 0.2765, 0, 0.8258], ["O", "2a", 0.3768, 0, 0.1197], ["O", "2a", 0.375, 0, 0.6289], ["O", "2a", 0.4572, 0, 0.917], ["O", "2a", 0.4744, 0, 0.43], ["O", "2a", 0.5716, 0, 0.7161], ["O", "2a", 0.5837, 0, 0.2246], ["O", "2a", 0.6683, 0, 0.5169], ["O", "2a", 0.6812, 0, 0.0302], ["O", "2a", 0.7631, 0, 0.3213], ["O", "2a", 0.7832, 0, 0.8205], ["O", "2a", 0.8628, 0, 0.1202], ["O", "2a", 0.8729, 0, 0.6212], ["O", "2a", 0.9713, 0, 0.9097], ["O", "2a", 0.9821, 0, 0.4258], ["O", "4b", 0.0199, 0.2365, 0.8204], ["O", "4b", 0.0418, 0.2526, 0.3294], ["O", "4b", 0.1255, 0.2498, 0.6287], ["O", "4b", 0.1338, 0.2749, 0.1193], ["O", "4b", 0.2174, 0.23, 0.4275], ["O", "4b", 0.2326, 0.2238, 0.9171], ["O", "4b", 0.3094, 0.2512, 0.2208], ["O", "4b", 0.3323, 0.2821, 0.7165], ["O", "4b", 0.4183, 0.2208, 0.0248], ["O", "4b", 0.4215, 0.2467, 0.5168]], "relaxed_in": "r²SCAN", "starting_structure": "a calculated one from the Materials Project"}, "values": {"gap_slope_with_pressure_meV_per_GPa": 21.8, "gap_slope_with_log_volume_eV": -4.47, "least_direct_gap_slope_with_log_volume_eV": null, "hydrostatic_bulk_modulus_GPa": 205}, "ground_state": {"method": "r²SCAN", "program": "dft", "energy_above_hull_meV_per_atom": 49, "band_gap_eV": 2.8, "magnetic_order": "none"}, "notes_on_the_results": {"notes": ["With 2% less and more volume (steps of 0.02 in ln V), and the shape and atoms relaxed, the pressure changes by +4.26 and −3.93 GPa, which is a bulk modulus of 205 GPa. Each 1% of volume changes a by 0.33%, b by 0.32% and c by 0.35%, and the angles too.", "The r²SCAN gap changes by +91 meV when squeezed and by −88 meV when stretched, so dE/d ln V is −4.47 eV and dE/dP is 21.8 meV per GPa.", "The least direct gap is given no slope, since the cell folds the bands of a smaller one.", "The remaining notes are on the crystal's structure and ground state.", "Another structure of this formula, one from the Materials Project in space group Cm too but with its atoms arranged differently, lies 11 meV per atom below the crystal."]}, "run_times": {"this_property": ["r²SCAN relaxation in a fixed cell, 7 runs (68 atoms, 64 k-points): from 88 s (2 steps) to 3.4 min (6 steps) on 16 vCPUs, summing to 16 min.", "r²SCAN single point with band energies, 3 runs (68 atoms, 16 k-points): from 30 s to 51 s (both of those: bands at 25 k-points) on 16 vCPUs (Intel Xeon), summing to 2.0 min.", "Together these used 4.7 vCPU-hours."]}}